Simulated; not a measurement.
{"formula": "Sc8PdCu2", "space_group": "C2/m", "property": "orbital make-up of the electronic states", "method": {"name": "r²SCAN, with Löwdin's projections of the states", "program": "our DFT code", "known_error": "In our tests on 61 crystals, our DFT code and VASP agreed within 0.05 eV on a centre and 1 point on a share nine times in ten, but another choice of orbitals often changes a share by 10 to 60% of itself, and typically moves a centre by 0.1 eV, or by 0.3 for an early metal's d and 0.7 for a metal's p."}, "notes": ["Our DFT code projects the states on free atoms' orbitals, made orthogonal by Löwdin's method, and our own script averages over energy, so counts and shares are approximate.", "A shell's centre is the mean energy of the middle 80% of its filled states, over all its element's atoms, and its marks are the means around their 10% and 90% points. Its count includes its share of the bonds, so a formally empty shell has one too.", "Energies are from the Fermi level, and states are counted down to −12 eV, or −17 for Sc 3d. A shell may have gaps between its marks, so its centre is a mean and needn't be a level. Weight in a distant band can pull a mark far out, and the centre too.", "Densities of states are of both spins, and are converged to about 5%, except beside narrow peaks and in dips. Those at the Fermi level are averaged over about 0.1 eV, so beside a steep edge they take in its tail.", "The rest of the states lies in shells that aren't named, such as most elements' outer s, or in no orbital, as between the atoms. Most metals' empty p shells aren't projected on, so their neighbours' counts and shares take in part of that weight.", "The d shell of Sc is wide enough to take in part of the neighbours' states, so its weight in the filled states and at the Fermi level can be too high."], "caution": "The crystal's structure or ground state is in some doubt; see the notes after the results.", "values": {"filled_shells": {"Sc 3d": {"electrons_per_atom": 1.9, "centre_eV": -1.32, "lower_mark_eV": -3.7, "upper_mark_eV": -0.3}, "Pd 4d": {"electrons_per_atom": 9.2, "centre_eV": -3.87, "lower_mark_eV": -4.1, "upper_mark_eV": -3.5}, "Cu 3d": {"electrons_per_atom": 9.6, "centre_eV": -3.54, "lower_mark_eV": -3.7, "upper_mark_eV": -3.3}}, "states_at_the_fermi_level_per_eV_per_atom": 0.6, "mean_states_per_eV_per_atom_in_ranges_from_the_fermi_level": {"−1.5 to 0 eV": 0.82, "−0.3 to 0 eV": 0.67, "0 to 0.3 eV": 0.7, "0 to 1.5 eV": 1.32}, "shares_at_the_fermi_level_percent": {"Sc 3d": 78, "Pd 4d": 4, "Cu 3d": 2, "the rest": 17}, "states_at_the_fermi_level_per_eV_per_atom_of_its_element": {"Sc 3d": 0.64, "Pd 4d": 0.23, "Cu 3d": 0.061}}, "structure": {"cell": {"a": 16.02, "b": 4.738, "c": 6.309, "beta": 108.92}, "sites": [["Sc", "4i", 0.0938, 0, 0.4553], ["Sc", "4i", 0.1715, 0, 0.9778], ["Sc", "4i", 0.3038, 0, 0.6853], ["Sc", "4i", 0.4692, 0, 0.2184], ["Pd", "2a", 0, 0, 0], ["Cu", "4i", 0.3194, 0, 0.2922]], "relaxed_in": "r²SCAN", "starting_structure": "a calculated one from the Alexandria database"}, "ground_state": {"method": "r²SCAN", "program": "our DFT code", "energy_above_hull_meV_per_atom": 25, "magnetic_order": "antiferromagnetic", "kind_of_order_is_decided_in_this_method": false}, "notes_on_the_results": {"notes": ["Within 1.5 eV of the Fermi level the density of states, per eV and atom and averaged over about 0.1 eV, is highest (1.87) at +1.05 eV. Within 1.5 eV of the Fermi level it is lowest (0.41) at the lower end of that range.", "The remaining notes are on the crystal's structure and ground state.", "The magnetic order is undecided, since the lowest states are too close to rank with confidence. DFT often gives a metal weak moments that the real one lacks, so this one's may not be real."]}, "run_times": {"this_property": ["Our DFT code, r²SCAN single point with density of states (22 atoms, 144 k-points, 770-point k-mesh for the density of states, spin-polarised): 6.2 min on 16 vCPUs (AMD EPYC)."]}}